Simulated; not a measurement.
{"formula": "TiMo2S4", "space_group": "C2/m", "property": "electric field gradients and quadrupole couplings", "method": {"name": "r²SCAN", "program": "dft", "known_error": "In our tests on 74 crystals, none a known magnet or with a U, 83 quadrupole couplings lay typically 10% from the measured ones, but small ones can be far off, and in four salts with nearly degenerate d orbitals Fe's Mössbauer splittings were mostly 1.6 to 3 times too large."}, "notes": ["The gradients are for atoms at rest. Vzz is the tensor's principal value of largest size. A coupling is the size of eQVzz/h, for the isotope's tabulated quadrupole moment Q (Stone, IAEA, INDC(NDS)-0833, 2021). A site's number counts its element's sites in the structure's order.", "The gradients are those of the magnetic state, whose order, uneven filling of the orbitals or slight distortion can give a site a gradient or an asymmetry that the structure's symmetry forbids. Where it makes a site's atoms differ, the largest is given. An NQR line leaves out the hyperfine field of that order, which would split it.", "The remaining notes are on the crystal's structure and ground state.", "Without a U, r²SCAN can turn an insulating sulfide or selenide with moments into a metal, as r²SCAN did GaV₄S₈ in our tests, though most such metals had no gap in HSE06 either.", "r²SCAN can give a metal moments that are too large, or that the real one lacks, and can choose the wrong order."], "caution": "Some of these results are doubtful; see the notes after them.", "values": {"sites": {"Ti": {"Vzz_1e21_V_per_m2": -0.72, "asymmetry": 0.42, "Vzz_axis": "at 44° to its shortest bond (to S)", "isotope": "49Ti", "quadrupole_coupling_size_MHz": 4.3, "highest_NQR_line_MHz": 0.905}, "Mo": {"Vzz_1e21_V_per_m2": 3.37, "asymmetry": 0.51, "isotope": "95Mo", "quadrupole_coupling_size_MHz": 1.79, "highest_NQR_line_MHz": 0.514}, "S1": {"Vzz_1e21_V_per_m2": -2.41, "asymmetry": 0.87, "isotope": "33S", "quadrupole_coupling_size_MHz": 4.05, "highest_NQR_line_MHz": 2.26}, "S2": {"Vzz_1e21_V_per_m2": 2.42, "asymmetry": 0.62, "isotope": "33S", "quadrupole_coupling_size_MHz": 4.07, "highest_NQR_line_MHz": 2.16}}}, "structure": {"cell": {"a": 13.149, "b": 3.255, "c": 5.978, "beta": 113.11}, "sites": [["Ti", "2a", 0, 0, 0], ["Mo", "4i", 0.2587, 0, 0.3145], ["S", "4i", 0.1113, 0, 0.447], ["S", "4i", 0.3601, 0, 0.0205]], "relaxed_in": "r²SCAN", "starting_structure": "a calculated one from the Materials Project"}, "ground_state": {"method": "r²SCAN", "program": "dft", "energy_above_hull_meV_per_atom": 58, "magnetic_order": "antiferromagnetic"}, "notes_on_the_results": {"notes": ["At Mo, S1 and S2, a coarser mesh of k-points may change the gradient by up to a quarter, or by 0.04 × 10²¹ V/m² where it is small.", "Where the asymmetry is near 1, Vzz's sign and axis say little.", "The remaining notes are on the crystal's structure and ground state.", "Learned potentials relaxed some other structures of this formula and put them higher, and DFT didn't calculate them, so one may still be lower."]}, "run_times": {"this_property": ["r²SCAN single point with electric field gradients, 2 runs (14 atoms, spin-polarised): 77 s (448 k-points) and 90 s (900 k-points) on 16 vCPUs (AMD EPYC)."]}}